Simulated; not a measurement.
{"formula": "GeMoO4", "space_group": "I4_1md", "property": "shifts of the vibrations at Γ with pressure", "method": {"name": "harmonic modes at Γ, from force constants by displacements in r²SCAN+U, in cells with 2% less and more volume, with the shape and atoms relaxed, in the same magnetic order", "program": "The DFT code, with our own scripts for the modes and their slopes", "known_error": "We haven't tested a magnet's slopes against measurement, but in 14 insulators without moments, half of 62 measured slopes, all under 10 cm⁻¹ per GPa, were met within 0.4."}, "notes": ["A Grüneisen parameter is −d ln ν/d ln V, and a slope is that times the frequency over the bulk modulus, both at zero pressure and 0 K.", "In our tests, two codes' Grüneisen parameters differed by up to 0.15 for lines above 170 cm⁻¹, and mostly by up to 0.4 for those from 90 to 150, and none under 90 was compared. For a line near 90 cm⁻¹ that pressure softens fast, they were −5.9 and −4.4.", "Polar modes are taken at their transverse frequencies.", "The remaining notes are on the crystal's structure and ground state.", "The gap in r²SCAN+U may be too narrow, but a U on Mo or W can also open a gap in a crystal that is really a metal.", "r²SCAN+U can choose the wrong magnetic order, or give one to a crystal that really has none."], "structure": {"cell": {"a": 6.404, "c": 6.113}, "sites": [["Ge", "4a", 0, 0, 0], ["Mo", "4a", 0, 0, 0.4978], ["O", "8b", 0, 0.304, 0.0169], ["O", "8b", 0, 0.3067, 0.485]], "relaxed_in": "r²SCAN+U (U = 2.7 eV on Mo)", "starting_structure": "a calculated one from the Alexandria database"}, "values": {"highest_mode_slope_cm-1_per_GPa": 5.3, "highest_mode_gruneisen_parameter": 1.62, "least_gruneisen_parameter_of_modes_from_50_cm-1": -3.6, "modes": [{"frequency_cm-1": 161, "symmetry": "B2", "allowed_in": "Raman", "gruneisen_parameter": -3.6, "slope_cm-1_per_GPa": -2.4, "kinetic_energy_and_motion": "O 100%"}, {"frequency_cm-1": 166, "symmetry": "E", "allowed_in": "Raman and infrared", "gruneisen_parameter": -0.1, "slope_cm-1_per_GPa": -0.1, "kinetic_energy_and_motion": "Mo 49%, Ge 32%, O 19%"}, {"frequency_cm-1": 201, "symmetry": "E", "allowed_in": "Raman and infrared", "gruneisen_parameter": 4.07, "slope_cm-1_per_GPa": 3.4, "kinetic_energy_and_motion": "Ge 62%, Mo 30%"}, {"frequency_cm-1": 202, "symmetry": "B1", "allowed_in": "Raman", "gruneisen_parameter": 0.96, "slope_cm-1_per_GPa": 0.8, "kinetic_energy_and_motion": "Mo 53%, Ge 41%"}, {"frequency_cm-1": 286, "symmetry": "E", "allowed_in": "Raman and infrared", "gruneisen_parameter": 0.91, "slope_cm-1_per_GPa": 1.1, "kinetic_energy_and_motion": "O 77%, Ge 19%"}, {"frequency_cm-1": 312, "symmetry": "A2", "allowed_in": "neither Raman nor infrared", "gruneisen_parameter": -0.03, "slope_cm-1_per_GPa": 0.0, "kinetic_energy_and_motion": "O 100%"}, {"frequency_cm-1": 315, "symmetry": "E", "allowed_in": "Raman and infrared", "gruneisen_parameter": 0.54, "slope_cm-1_per_GPa": 0.7, "kinetic_energy_and_motion": "O 76%, Mo 22%"}, {"frequency_cm-1": 323, "symmetry": "E", "allowed_in": "Raman and infrared", "gruneisen_parameter": 1.61, "slope_cm-1_per_GPa": 2.1, "kinetic_energy_and_motion": "Ge 48%, Mo 39%"}, {"frequency_cm-1": 326, "symmetry": "B2", "allowed_in": "Raman", "gruneisen_parameter": 0.07, "slope_cm-1_per_GPa": 0.1, "kinetic_energy_and_motion": "O 100%"}, {"frequency_cm-1": 374, "symmetry": "B1", "allowed_in": "Raman", "gruneisen_parameter": 0.83, "slope_cm-1_per_GPa": 1.3, "kinetic_energy_and_motion": "Ge 55%, Mo 40%"}, {"frequency_cm-1": 377, "symmetry": "A1", "allowed_in": "Raman and infrared", "gruneisen_parameter": 0.9, "slope_cm-1_per_GPa": 1.4, "kinetic_energy_and_motion": "Ge 60%, Mo 37%"}, {"frequency_cm-1": 432, "symmetry": "A2", "allowed_in": "neither Raman nor infrared", "gruneisen_parameter": 0.55, "slope_cm-1_per_GPa": 1.0, "kinetic_energy_and_motion": "O 100%"}, {"frequency_cm-1": 460, "symmetry": "E", "allowed_in": "Raman and infrared", "gruneisen_parameter": 2.1, "slope_cm-1_per_GPa": 4.0, "kinetic_energy_and_motion": "O 95%; stretches Ge–O and Mo–O"}, {"frequency_cm-1": 470, "symmetry": "A1", "allowed_in": "Raman and infrared", "gruneisen_parameter": 1.65, "slope_cm-1_per_GPa": 3.2, "kinetic_energy_and_motion": "O 75%, Mo 17%; stretches Ge–O and Mo–O"}, {"frequency_cm-1": 525, "symmetry": "A1", "allowed_in": "Raman and infrared", "gruneisen_parameter": 1.67, "slope_cm-1_per_GPa": 3.6, "kinetic_energy_and_motion": "O 95%; stretches Ge–O"}, {"frequency_cm-1": 529, "symmetry": "E", "allowed_in": "Raman and infrared", "gruneisen_parameter": 2.8, "slope_cm-1_per_GPa": 6.1, "kinetic_energy_and_motion": "O 96%; stretches Mo–O"}, {"frequency_cm-1": 538, "symmetry": "B1", "allowed_in": "Raman", "gruneisen_parameter": 1.51, "slope_cm-1_per_GPa": 3.3, "kinetic_energy_and_motion": "O 95%; stretches Mo–O"}, {"frequency_cm-1": 562, "symmetry": "E", "allowed_in": "Raman and infrared", "gruneisen_parameter": 1.84, "slope_cm-1_per_GPa": 4.2, "kinetic_energy_and_motion": "O 97%; stretches Ge–O"}, {"frequency_cm-1": 570, "symmetry": "B1", "allowed_in": "Raman", "gruneisen_parameter": 1.5, "slope_cm-1_per_GPa": 3.5, "kinetic_energy_and_motion": "O 96%; stretches Mo–O and Ge–O"}, {"frequency_cm-1": 601, "symmetry": "E", "allowed_in": "Raman and infrared", "gruneisen_parameter": 1.51, "slope_cm-1_per_GPa": 3.7, "kinetic_energy_and_motion": "O 92%; stretches Mo–O"}, {"frequency_cm-1": 646, "symmetry": "A1", "allowed_in": "Raman and infrared", "gruneisen_parameter": 1.56, "slope_cm-1_per_GPa": 4.1, "kinetic_energy_and_motion": "O 100%; stretches Mo–O"}, {"frequency_cm-1": 707, "symmetry": "B1", "allowed_in": "Raman", "gruneisen_parameter": 1.75, "slope_cm-1_per_GPa": 5.1, "kinetic_energy_and_motion": "O 99%; stretches Ge–O"}, {"frequency_cm-1": 768, "symmetry": "A1", "allowed_in": "Raman and infrared", "gruneisen_parameter": 1.83, "slope_cm-1_per_GPa": 5.8, "kinetic_energy_and_motion": "O 99%; stretches Mo–O and Ge–O"}, {"frequency_cm-1": 800, "symmetry": "B1", "allowed_in": "Raman", "gruneisen_parameter": 1.62, "slope_cm-1_per_GPa": 5.3, "kinetic_energy_and_motion": "O 100%; stretches Mo–O"}], "bulk_modulus_GPa": 244, "percent_change_of_axes_for_1_percent_of_volume": {"a": 0.4, "c": 0.21}}, "ground_state": {"method": "r²SCAN+U", "program": "dft", "energy_above_hull_meV_per_atom": 32, "magnetic_order": "ferromagnetic"}, "notes_on_the_results": {"notes": ["A separate calculation of its harmonic spectrum, by frozen waves, found no imaginary mode at its own wavevectors.", "The remaining notes are on the crystal's structure and ground state.", "The gap depends on the magnetic order: on the k-points of the final runs in r²SCAN+U, an order with opposed spins at +10.7 meV per Mo has a gap about 0.5 eV wider than the given order's."]}, "run_times": {"this_property": ["r²SCAN+U relaxation in a fixed cell, 5 runs (12 atoms, 7×7×7 k-mesh, spin-polarised): from 11 s (1 step) to 20 s (4 steps) on 16 vCPUs (AMD EPYC), summing to 76 s.", "r²SCAN+U finite-difference Γ-point phonons with their ground state, 3 runs (12 atoms, 192 k-points, spin-polarised): 85 s to 1.8 min each on 16 vCPUs (AMD EPYC), summing to 4.7 min.", "Together these used 95 vCPU-minutes."]}}